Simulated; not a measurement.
{"material": "amorphous Al₄₃Si₂₁Hf₁₈Ta₁₈ oxide", "family": "amorphous high-κ oxides", "design": {"base": "Al", "second": "Hf", "second_percent": 18, "third": "Si", "third_percent": 21, "fourth": "Ta", "fourth_percent": 18, "nitrogen": 0}, "nominal_atomic_percent": {"Al": 14.96, "Hf": 6.26, "O": 65.22, "Si": 7.3, "Ta": 6.26}, "method": "One cell of this glass, which learned potentials quenched from the melt and DFT then relaxed. One cell's values scatter about the glass's. Springs kept the hot anions from pairing. So fast a quench leaves more disorder than a real glass has, and the composition may really crystallise or unmix. VASP then calculated the cells in r²SCAN+rVV10 at one k-point, without spin. A cell counts as relaxed if no force is over 0.15 eV/Å. A learned potential proposes how the ions follow a strain or a field, and directions in which it slides are pinned. That can leave one cell's modulus a fifth too high. The moduli are Voigt's averages, an upper bound. Neighbours are counted within 1.32 times the cation's usual distance to its three nearest anions, and their means are over the cations. The mean bond length averages each kind of bond's median. The formation energy is from the elements' crystals and molecules, whose runs had their own cutoff and k-meshes, with no correction. The electrons' responses are plain r²SCAN's. The spectrum is of independent electrons on a finer mesh, with the empty bands raised by HSE06's shift. Tauc's line is fitted where α is 30,000 to 200,000 per cm, and no gap is given where it ends well below the cells' lowest transitions. The index is at 633 nm, from ε∞ in a finite field, with that spectrum's dispersion.", "check_against_measurements": {"summary": "Against measurements on dense films and bulk glasses of oxides and oxynitrides, this method's mean error, and its root-mean-square error in a change, were: density 1% low and 5% (45 cases); Young's modulus 18% low and 21% (29 cases); index 1% high and 3% (34 cases); dielectric constant κ 3% low and 37% (76 cases); Tauc gap 13% low and 23% (31 cases, and 1 with no value). Over amorphous materials of all sorts, they were 1% high and 2% for 50 bond lengths, and 1% high and 13% for 53 coordination numbers. No formation energy or thermal conductivity was compared.", "properties": {"density": {"bar": "met", "least_change_taken_as_resolved": "12%"}, "Young's modulus": {"bar": "missed, with an error in a change of 21% (23% among films), against a bar of 11% and 64% for predicting no change", "least_change_taken_as_resolved": "26%"}, "refractive index": {"bar": "missed, with an error in a change of 4.1% among films, against a bar of 3.5% and 19% for predicting no change", "least_change_taken_as_resolved": "7%"}, "dielectric constant κ": {"bar": "missed, with an error in a change of 37% (45% among films), against a bar of 15% and 90% for predicting no change", "least_change_taken_as_resolved": "57%"}, "Tauc gap": {"bar": "missed, with an error in a change of 23%, against a bar of 9% and 39% for predicting no change", "least_change_taken_as_resolved": "26%"}, "mean bond length": {"bar": "missed, with an error in a change of 2.7% among films, against a bar of 2% and 22% for predicting no change", "least_change_taken_as_resolved": "4%"}, "mean coordination number": {"bar": "missed, with an error in a change of 13% (15% among films), against a bar of 10% and 69% for predicting no change", "least_change_taken_as_resolved": "17%"}}}, "atoms_in_the_cell": {"Al": 14, "Hf": 7, "O": 64, "Si": 7, "Ta": 6}, "density_g_per_cm3": 5.343, "youngs_modulus_gpa": 110.515, "mean_coordination": 4.941, "mean_bond_length_angstrom": 1.889, "formation_energy_ev_per_atom": -3.208, "bulk_modulus_gpa": 79.994, "shear_modulus_gpa": 43.519, "failures": [], "structure_from_the_learned_potential": {"cubic_cell_side_angstrom": 10.734, "positions_angstrom": {"Al": [[6.427, 5.575, 4.669], [2.779, 0.18, 7.333], [9.154, 0.678, 0.686], [5.757, 6.91, 7.508], [9.213, 6.958, 3.776], [5.316, 2.538, 9.839], [5.026, 4.564, 1.814], [7.683, 0.311, 8.925], [8.976, 10.093, 3.948], [8.33, 8.832, 1.298], [7.321, 1.461, 5.636], [1.195, 2.735, 7.279], [4.642, 10.671, 9.754], [0.196, 6.718, 1.722]], "Hf": [[0.331, 4.813, 9.93], [5.821, 7.538, 0.3], [1.623, 5.839, 4.812], [8.376, 8.002, 8.957], [7.113, 8.923, 5.918], [3.168, 8.921, 1.328], [7.526, 4.014, 0.68]], "O": [[0.255, 2.435, 5.892], [2.171, 5.299, 9.373], [0.144, 6.397, 3.521], [1.998, 4.321, 3.648], [4.049, 1.731, 3.74], [10.579, 3.543, 8.262], [8.924, 1.44, 9.652], [7.499, 10.562, 4.877], [3.217, 6.452, 6.015], [7.899, 7.557, 0.085], [5.637, 3.155, 0.809], [5.62, 1.271, 5.88], [2.195, 4.16, 6.845], [9.141, 4.165, 10.234], [6.976, 3.41, 9.396], [8.343, 2.097, 1.544], [2.96, 10.683, 2.108], [2.154, 9.859, 10.381], [4.871, 9.455, 0.259], [5.246, 8.298, 6.512], [6.717, 8.663, 2.083], [9.014, 10.239, 2.201], [9.431, 6.294, 8.447], [1.284, 3.062, 10.296], [8.828, 8.451, 4.674], [3.031, 1.547, 6.28], [2.394, 7.658, 4.048], [5.785, 5.519, 6.372], [1.999, 7.709, 8.671], [4.485, 3.558, 5.525], [7.691, 7.219, 6.974], [3.372, 4.742, 1.449], [7.675, 9.635, 7.787], [7.83, 2.489, 4.318], [4.507, 3.396, 8.439], [10.065, 0.284, 4.835], [0.199, 0.676, 0.46], [10.249, 2.526, 3.349], [4.539, 7.566, 2.162], [2.424, 9.542, 6.222], [10.188, 9.048, 9.062], [6.35, 7.365, 4.323], [8.27, 5.788, 4.795], [6.172, 5.607, 0.824], [0.035, 5.833, 6.052], [1.317, 8.107, 1.303], [3.718, 7.236, 10.57], [0.783, 4.931, 1.335], [5.645, 4.798, 3.39], [1.6, 1.222, 8.377], [8.197, 10.034, 10.56], [3.76, 1.43, 10.314], [8.296, 4.088, 6.951], [4.298, 6.174, 8.275], [3.984, 10.21, 8.275], [0.008, 6.782, 10.585], [9.312, 7.525, 2.107], [4.704, 9.239, 4.11], [7.969, 1.555, 7.36], [8.433, 4.369, 2.446], [1.57, 1.067, 3.994], [6.105, 0.909, 9.483], [2.197, 2.422, 1.83], [6.279, 7.562, 9.048]], "Si": [[2.722, 1.298, 2.936], [2.046, 4.099, 2.04], [8.7, 2.865, 3.016], [4.293, 1.956, 5.341], [0.163, 1.607, 4.546], [3.074, 6.591, 9.257], [5.604, 8.236, 3.184]], "Ta": [[0.901, 8.451, 9.99], [3.492, 8.314, 5.412], [8.661, 2.997, 8.555], [4.027, 4.513, 7.065], [9.042, 5.73, 6.66], [1.767, 1.337, 10.386]]}}, "structure_relaxed_by_dft": {"cubic_cell_side_angstrom": 10.692, "positions_angstrom": {"Al": [[6.407, 5.537, 4.67], [2.756, 0.202, 7.291], [9.101, 0.642, 0.67], [5.74, 6.906, 7.506], [9.214, 6.885, 3.793], [5.283, 2.52, 9.799], [4.99, 4.536, 1.805], [7.64, 0.302, 8.86], [8.962, 10.02, 3.928], [8.307, 8.753, 1.303], [7.306, 1.442, 5.605], [1.195, 2.749, 7.218], [4.593, 10.617, 9.724], [0.211, 6.705, 1.723]], "Hf": [[0.279, 4.852, 9.85], [5.798, 7.51, 0.303], [1.642, 5.779, 4.845], [8.365, 7.986, 8.96], [7.108, 8.878, 5.899], [3.16, 8.883, 1.367], [7.479, 3.998, 0.673]], "O": [[0.23, 2.451, 5.845], [2.162, 5.242, 9.289], [0.186, 6.344, 3.518], [2.002, 4.286, 3.626], [4.046, 1.802, 3.712], [10.525, 3.589, 8.169], [8.876, 1.401, 9.613], [7.477, 10.506, 4.832], [3.222, 6.442, 6.048], [7.882, 7.461, 0.109], [5.603, 3.123, 0.812], [5.604, 1.255, 5.849], [2.16, 4.184, 6.711], [9.112, 4.09, 10.205], [6.934, 3.393, 9.355], [8.288, 2.067, 1.524], [2.988, 10.672, 2.095], [2.205, 9.84, 10.345], [4.852, 9.415, 0.278], [5.232, 8.278, 6.496], [6.7, 8.621, 2.084], [8.985, 10.177, 2.18], [9.386, 6.211, 8.482], [1.163, 3.048, 10.244], [8.812, 8.389, 4.666], [3.018, 1.581, 6.248], [2.427, 7.581, 4.033], [5.768, 5.518, 6.377], [1.989, 7.676, 8.633], [4.522, 3.579, 5.527], [7.693, 7.18, 6.978], [3.346, 4.728, 1.408], [7.658, 9.592, 7.743], [7.815, 2.484, 4.304], [4.45, 3.394, 8.426], [10.043, 0.265, 4.811], [0.187, 0.598, 0.434], [10.222, 2.494, 3.289], [4.529, 7.515, 2.167], [2.378, 9.538, 6.175], [10.173, 9.036, 8.975], [6.314, 7.329, 4.335], [8.242, 5.738, 4.799], [6.114, 5.577, 0.806], [0.033, 5.901, 6.055], [1.289, 8.13, 1.315], [3.665, 7.212, 10.564], [0.767, 4.932, 1.305], [5.627, 4.787, 3.369], [1.589, 1.253, 8.327], [8.167, 9.921, 10.49], [3.733, 1.438, 10.264], [8.199, 4.045, 6.929], [4.314, 6.162, 8.297], [3.962, 10.173, 8.222], [0.007, 6.802, 10.547], [9.284, 7.468, 2.128], [4.683, 9.225, 4.091], [7.94, 1.513, 7.329], [8.413, 4.355, 2.425], [1.587, 1.077, 3.978], [6.068, 0.887, 9.451], [2.169, 2.416, 1.782], [6.266, 7.591, 9.024]], "Si": [[2.73, 1.325, 2.915], [2.02, 4.096, 2.014], [8.668, 2.843, 2.984], [4.294, 1.984, 5.32], [0.166, 1.597, 4.511], [3.051, 6.557, 9.24], [5.587, 8.204, 3.185]], "Ta": [[0.911, 8.464, 9.953], [3.486, 8.302, 5.409], [8.629, 2.973, 8.516], [4.0, 4.535, 7.051], [9.008, 5.68, 6.67], [1.742, 1.354, 10.364]]}}, "run_times": ["melt and quench on the learned potential PET-MAD-S 1.6 (with VASP's single points, to correct its pressure), 6 runs (98 to 103 atoms): 3,601 to 7,582 s each on 4 vCPUs (AMD EPYC, Intel Xeon).", "r²SCAN+rVV10 relaxation in VASP, 6 runs (98 to 103 atoms): 391 to 658 s each on 16 vCPUs (AMD EPYC, Intel Xeon).", "r²SCAN response to a field in VASP, 4 runs (98 to 103 atoms): 830 to 2,167 s each on 16 vCPUs (AMD EPYC, Intel Xeon).", "r²SCAN+rVV10 force constants in VASP, 4 runs (98 to 103 atoms): 434 to 761 s each on 16 vCPUs (AMD EPYC).", "r²SCAN+rVV10 elastic constants in VASP, 6 runs (98 to 103 atoms): 614 to 1,551 s each on 16 vCPUs (AMD EPYC, Intel Xeon).", "HSE06 levels in VASP, 4 runs (98 to 103 atoms): 180 to 263 s each on 16 vCPUs (AMD EPYC).", "r²SCAN optical spectrum in VASP, 4 runs (98 to 103 atoms): 416 to 440 s each on 16 vCPUs (AMD EPYC, Intel Xeon)."]}